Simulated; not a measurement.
{"formula": "La4PdSe2S", "space_group": "P2/m", "property": "plasma frequency and Fermi velocity", "method": {"name": "r²SCAN+rVV10", "program": "The DFT code and BoltzTraP2 26.3.1", "known_error": "In our tests on 28 metals, its plasma frequencies missed the measured ones by 13% in the median and were mostly too high, most of all in the magnets Fe and FeSn, at 1.7 and 2.6 times the measured."}, "notes": ["BoltzTraP2 interpolated the bands from 1921 irreducible k-points. The sums over the Fermi surface are at 300 K, without spin–orbit coupling. The plasma frequency is Drude's, unscreened. All electrons are taken to have one mean free path λ, which isn't calculated. Correlations that make electrons heavier are left out."], "structure": {"cell": {"a": 7.433, "b": 4.192, "c": 7.486, "beta": 109.7}, "sites": [["La", "2m", 0.2611, 0, 0.7563], ["La", "2n", 0.2437, 0.5, 0.2369], ["Pd", "1a", 0, 0, 0], ["Se", "1f", 0, 0.5, 0.5], ["Se", "1g", 0.5, 0, 0.5], ["S", "1e", 0.5, 0.5, 0]], "relaxed_in": "r²SCAN+rVV10", "starting_structure": "a calculated one from the Alexandria database"}, "values": {"plasma_frequency_eV": 2.53, "rms_fermi_velocity_1e5_m_per_s": 3.45, "resistivity_times_mean_free_path_1e-16_ohm_m2": 28.6, "lowest_plasma_frequency_eV": 2.17, "highest_plasma_frequency_eV": 2.9, "resistivity_times_mean_free_path_along_best_axis_1e-16_ohm_m2": 23.1, "resistivity_times_mean_free_path_along_worst_axis_1e-16_ohm_m2": 35.5}, "ground_state": {"method": "r²SCAN+rVV10", "program": "dft", "energy_above_hull_meV_per_atom": 53, "magnetic_order": "none"}, "notes_on_the_results": {"notes": ["The plasma frequency is 2.90 eV at 4° from [101], 2.46 along b and 2.17 at 4° from [10−1], with a root mean square of 2.53. On their own k-mesh, these sums have 0.56 states per eV and atom at the Fermi level.", "The resistivity times λ is 23.1 × 10⁻¹⁶ Ω m² at 4° from [101], 30.0 along b and 35.5 at 4° from [10−1], with a harmonic mean of 28.6."]}, "run_times": {"this_property": ["r²SCAN+rVV10 single point with band energies, 7 runs (8 atoms, 224 k-points): from 14 s (bands at 100 k-points) to 51 s (bands at 1,921 k-points) on 16 vCPUs (AMD EPYC), summing to 2.8 min.", "BoltzTraP2, band interpolation and Boltzmann transport, 4 runs (8 atoms): from 4 s (4 bands, 100 irreducible k-points) to 22 s (5 bands, 1,921 irreducible k-points) on 4 vCPUs (AMD EPYC), summing to 35 s.", "Together these used 46 vCPU-minutes."]}}